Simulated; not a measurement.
{"material": "amorphous SiO₂/largely crystalline HfO₂ with an oxide layer of Hg", "family": "dipole layers between amorphous silica and largely crystalline hafnia", "design": {"dopant": "Hg", "codopant": null, "share": 50}, "added_cations_1e14_per_cm2": {"Hg": 7.26}, "method": "Learned potentials made this structure. NEP89 quenched the two films, and PET-MAD relaxed them, and then, with every mass set to 25 u, melted the middle of the stack at 5000 K, held it at 3200 K for 4.5 ps, cooled it to 1400 K in 9 ps and then to 100 K, and relaxed it. r²SCAN at 500 eV (PAW, Γ point, dipole correction) then relaxed it for up to 12 steps, towards 0.12 eV/Å. Atoms tagged 0 stayed where the potentials put them, and those tagged 2 moved as one body. The undoped stacks' and crystalline oxides' values were calculated beforehand in the DFT code, with the same PAW files. A threshold shift is the vacuum step of a blank, which is the same stack with a layer of HfO₂, less this stack's.", "check_against_measurements": "This method missed its check: for six elements, differences between mean shifts were 0.32 V off, where 0.25 was allowed and predicting no change gives 0.44. That supports a large change's direction, and not its size. The other quantities are unchecked. No measured shift was compared for Hg.", "limits": "There is no silicon channel, gate metal or fixed charge, and the layer was put at the interface by hand. The potentials have no explicit long-range electrostatics. PET-MAD's energies favour large dipoles more than r²SCAN's do, so it probably exaggerates differences between layers. The slab's free faces can set its gap. The melt's height is fixed by an assumed volume for each oxide, which the added thickness mostly repeats.", "note": "This is one small glass. Its step scatters from glass to glass by 0.6 to 1.2 V, depending on the layer, so only the mean of many is a prediction. A state's shares are as the DFT code divides it among the atoms, and another division would give other shares.", "zero_of_the_shifts": "The blank only adds HfO₂ to HfO₂, which should shift nothing, yet its vacuum step lies 0.26 ± 0.05 V from that of the stack with no layer, for an unknown cause. So the zero of these shifts is unsure by about that much, and those from the blank were mostly more negative than the measured ones.", "left_out_of_the_mean_because": "the gap was under 0.2 eV", "r2SCAN": {"vacuum_step_hafnia_less_silica_eV": -1.943, "slab_gap_eV": 0.036, "highest_filled_state_shares": {"O": 0.85, "Si": 0.02, "Hf": 0.02, "Hg": 0.12}, "lowest_empty_state_shares": {"O": 0.8, "Si": 0.01, "Hf": 0.02, "Hg": 0.17}, "threshold_shift_V": 0.936, "largest_force_left_eV_per_angstrom": 0.146, "dopants": {"Hg": {"effective_coordination_number": 2.53, "oxygen_bond_angstrom": 2.124, "share_of_its_oxygens_on_Si": 0.5, "share_of_its_oxygens_on_Hf": 0.56}}, "Si_O_Si_bridges": 41, "oxygens_on_one_Si": 14, "O_O_bonds": 0}, "structure_from_the_learned_potentials": {"cell_angstrom": [10.5, 10.5, 29.0], "elements": "O Si O Si O O O O O O Si O Si O O O O Si O Si O O O Si O O Si O O O O Si Si Si O O Si O Si O O O O O O O Si Si Si O Si O Si Si O Si O O O O Si O Si Si O O O O O O Si O O Hf O O Hf Hf Hf Hf O Hf O O Hf O Hf Hf Hf Hf O Hf O O O Hf O O Hf Hf O O O O O O O O O O O Hf Hf O O O O O Hf O Hf Hf O Hf Hf O O O Hf O O O O O O O Hf O O O O O O O O Hg Hg Hg O O Hg Hg O O O O Hg Hg O Hg", "tags": "0111001110100100101001000110011000001110001100011101000001111011111110112112122221121222211112211221122221221212112122212112111222211211111212111111111111111111", "positions_angstrom": [[3.092, 1.121, 7.561], [0.824, 7.32, 11.964], [5.562, 5.822, 9.377], [6.478, 8.641, 11.058], [2.183, 6.984, 5.77], [3.866, 6.94, 7.81], [2.176, 10.478, 9.762], [0.197, 6.766, 10.569], [4.424, 8.018, 13.675], [9.058, 6.115, 8.479], [3.767, 8.313, 12.209], [5.565, 9.463, 7.403], [1.804, 0.98, 8.526], [1.656, 2.375, 9.304], [3.583, 2.873, 5.747], [0.832, 9.074, 6.408], [0.07, 10.422, 14.253], [8.568, 6.41, 6.969], [3.232, 9.839, 12.133], [7.041, 9.083, 7.964], [3.903, 4.361, 8.044], [0.205, 6.482, 13.184], [1.005, 6.893, 8.081], [4.42, 4.039, 6.53], [9.868, 6.897, 6.079], [7.416, 7.72, 11.987], [7.584, 0.863, 11.765], [9.535, 0.22, 5.4], [8.294, 2.97, 8.029], [9.04, 0.238, 12.028], [4.917, 8.176, 11.058], [8.001, 0.454, 5.933], [0.483, 0.132, 6.135], [3.167, 1.306, 5.956], [6.786, 10.088, 5.195], [8.024, 4.979, 6.346], [0.704, 3.394, 10.088], [6.302, 3.0, 15.136], [7.666, 2.846, 14.269], [7.524, 7.674, 7.21], [7.779, 2.079, 5.754], [0.487, 0.898, 7.582], [7.041, 8.851, 9.547], [0.114, 8.923, 16.774], [7.997, 10.326, 7.462], [5.934, 3.531, 6.736], [3.774, 6.914, 6.166], [8.249, 2.906, 9.674], [2.529, 0.536, 11.291], [2.46, 7.37, 12.021], [7.532, 3.424, 6.678], [5.028, 3.363, 10.227], [3.947, 5.738, 8.917], [5.308, 9.598, 5.806], [4.627, 8.132, 5.454], [0.841, 7.464, 6.557], [4.285, 0.281, 5.388], [5.54, 5.026, 11.959], [7.497, 1.61, 10.326], [6.515, 10.14, 11.761], [10.454, 10.297, 12.621], [4.343, 5.45, 5.702], [0.054, 6.12, 9.115], [5.974, 4.644, 10.437], [7.56, 4.265, 10.253], [0.514, 4.6, 9.054], [3.395, 1.84, 11.542], [3.078, 5.483, 10.216], [0.272, 8.822, 12.114], [1.712, 0.873, 5.323], [10.33, 2.718, 15.821], [9.726, 2.772, 10.305], [3.629, 3.079, 21.798], [8.495, 6.594, 19.591], [2.589, 10.056, 18.09], [8.829, 8.325, 23.753], [3.521, 3.88, 11.504], [10.126, 3.074, 23.381], [2.215, 8.327, 22.28], [4.878, 3.075, 23.383], [6.35, 10.075, 21.991], [6.482, 1.316, 18.423], [7.602, 8.406, 20.184], [8.878, 6.574, 21.795], [3.997, 9.955, 19.587], [8.829, 1.327, 23.753], [10.126, 6.574, 23.381], [10.127, 10.074, 23.382], [7.463, 1.324, 22.277], [9.399, 10.224, 16.014], [2.29, 4.741, 20.156], [3.974, 3.059, 19.52], [3.326, 4.231, 13.487], [8.878, 10.073, 21.796], [3.58, 8.327, 23.756], [8.828, 3.305, 19.654], [2.362, 8.39, 20.17], [3.58, 4.831, 23.757], [2.214, 4.828, 22.281], [3.579, 6.496, 19.673], [5.114, 2.643, 17.886], [0.77, 4.825, 23.803], [3.58, 1.328, 23.756], [8.83, 4.826, 23.754], [1.101, 6.576, 21.992], [8.819, 2.178, 15.315], [8.88, 3.075, 21.795], [6.023, 8.324, 23.801], [0.052, 4.034, 16.724], [6.351, 3.074, 21.992], [1.996, 6.539, 18.208], [4.877, 10.074, 23.382], [1.426, 1.306, 18.456], [7.847, 9.394, 15.196], [6.022, 1.324, 23.804], [7.305, 1.838, 13.037], [1.101, 3.075, 21.994], [1.101, 10.077, 21.993], [7.464, 4.824, 22.278], [2.498, 3.07, 18.052], [2.213, 1.326, 22.281], [1.156, 8.497, 18.426], [5.429, 6.212, 16.204], [7.463, 8.325, 22.278], [8.906, 9.901, 19.654], [1.088, 0.794, 12.035], [7.72, 3.013, 18.053], [3.629, 10.076, 21.797], [4.877, 6.574, 23.381], [6.35, 6.574, 21.99], [3.63, 6.578, 21.797], [7.64, 6.684, 17.841], [8.358, 4.229, 13.807], [0.772, 8.325, 23.805], [9.901, 5.14, 19.264], [7.902, 1.31, 20.093], [1.108, 4.585, 18.406], [5.438, 10.121, 17.947], [7.588, 4.835, 20.226], [0.772, 1.324, 23.805], [5.137, 1.229, 19.953], [6.022, 4.824, 23.803], [4.757, 8.076, 19.457], [2.589, 1.336, 20.119], [1.42, 3.797, 11.45], [6.189, 8.706, 14.347], [0.75, 4.618, 13.656], [6.368, 8.274, 17.579], [0.277, 10.37, 19.256], [8.251, 0.007, 17.825], [4.49, 1.956, 14.857], [4.374, 5.38, 14.727], [9.964, 8.017, 19.372], [0.788, 2.778, 14.528], [4.738, 4.936, 19.38], [0.255, 1.355, 16.674], [6.45, 4.623, 17.169], [7.749, 5.875, 12.773], [0.181, 2.726, 19.207], [2.195, 0.863, 14.526]]}, "structure_after_r2SCAN": {"cell_angstrom": [10.5, 10.5, 29.0], "elements": "O Si O Si O O O O O O Si O Si O O O O Si O Si O O O Si O O Si O O O O Si Si Si O O Si O Si O O O O O O O Si Si Si O Si O Si Si O Si O O O O Si O Si Si O O O O O O Si O O Hf O O Hf Hf Hf Hf O Hf O O Hf O Hf Hf Hf Hf O Hf O O O Hf O O Hf Hf O O O O O O O O O O O Hf Hf O O O O O Hf O Hf Hf O Hf Hf O O O Hf O O O O O O O Hf O O O O O O O O Hg Hg Hg O O Hg Hg O O O O Hg Hg O Hg", "tags": "0111001110100100101001000110011000001110001100011101000001111011111110112112122221121222211112211221122221221212112122212112111222211211111212111111111111111111", "positions_angstrom": [[3.092, 1.121, 7.561], [0.611, 7.365, 11.918], [5.541, 5.808, 9.429], [6.285, 8.68, 11.011], [2.183, 6.984, 5.77], [3.866, 6.94, 7.81], [2.163, 10.472, 9.762], [0.078, 6.656, 10.57], [4.136, 7.9, 13.628], [9.058, 6.115, 8.479], [3.549, 8.314, 12.155], [5.565, 9.463, 7.403], [1.804, 0.98, 8.526], [1.641, 2.363, 9.336], [3.583, 2.873, 5.747], [0.832, 9.074, 6.408], [-0.178, 10.402, 14.144], [8.568, 6.41, 6.969], [3.068, 9.86, 12.187], [7.041, 9.083, 7.964], [3.903, 4.361, 8.044], [0.013, 6.619, 13.213], [1.005, 6.893, 8.081], [4.42, 4.039, 6.53], [9.868, 6.897, 6.079], [7.19, 7.778, 11.996], [7.351, 0.906, 11.679], [9.535, 0.22, 5.4], [8.294, 2.97, 8.029], [8.802, 0.315, 12.014], [4.725, 8.192, 11.025], [8.001, 0.454, 5.933], [0.483, 0.132, 6.135], [3.167, 1.306, 5.956], [6.786, 10.088, 5.195], [8.024, 4.979, 6.346], [0.624, 3.375, 10.047], [5.921, 3.093, 14.982], [7.284, 2.922, 14.128], [7.524, 7.674, 7.21], [7.779, 2.079, 5.754], [0.487, 0.898, 7.582], [6.96, 8.843, 9.55], [-0.368, 8.892, 16.556], [7.997, 10.326, 7.462], [5.934, 3.531, 6.736], [3.774, 6.914, 6.166], [8.197, 2.872, 9.646], [2.394, 0.546, 11.299], [2.237, 7.412, 11.923], [7.532, 3.424, 6.678], [4.906, 3.33, 10.177], [3.947, 5.738, 8.917], [5.308, 9.598, 5.806], [4.627, 8.132, 5.454], [0.841, 7.464, 6.557], [4.285, 0.281, 5.388], [5.439, 4.828, 11.952], [7.37, 1.59, 10.21], [6.28, 10.186, 11.685], [10.234, 10.326, 12.508], [4.343, 5.45, 5.702], [0.048, 6.085, 9.08], [5.918, 4.576, 10.415], [7.488, 4.212, 10.253], [0.489, 4.559, 8.983], [3.247, 1.862, 11.603], [3.053, 5.486, 10.203], [0.01, 8.859, 11.934], [1.712, 0.873, 5.323], [9.93, 2.72, 15.59], [9.661, 2.737, 10.292], [3.074, 3.029, 21.584], [7.998, 6.538, 19.42], [2.092, 10.013, 17.886], [8.274, 8.275, 23.538], [3.343, 3.889, 11.503], [9.571, 3.024, 23.166], [1.66, 8.276, 22.065], [4.323, 3.024, 23.168], [5.795, 10.024, 21.776], [6.022, 1.269, 18.22], [7.074, 8.34, 19.941], [8.323, 6.524, 21.58], [3.457, 9.914, 19.401], [8.274, 1.277, 23.538], [9.571, 6.524, 23.166], [9.572, 10.023, 23.167], [6.908, 1.274, 22.062], [9.002, 10.265, 15.806], [1.775, 4.682, 19.941], [3.418, 3.058, 19.407], [3.112, 4.341, 13.446], [8.323, 10.023, 21.581], [3.025, 8.277, 23.541], [8.357, 3.26, 19.486], [1.832, 8.335, 19.95], [3.025, 4.781, 23.542], [1.659, 4.778, 22.066], [3.059, 6.462, 19.462], [4.725, 2.783, 17.707], [0.215, 4.775, 23.588], [3.025, 1.278, 23.541], [8.274, 4.776, 23.539], [0.546, 6.526, 21.777], [8.424, 2.167, 15.119], [8.325, 3.025, 21.58], [5.468, 8.274, 23.586], [-0.394, 4.037, 16.501], [5.796, 3.024, 21.777], [1.468, 6.489, 18.009], [4.322, 10.024, 23.167], [0.93, 1.258, 18.265], [7.489, 9.534, 14.901], [5.467, 1.274, 23.589], [6.969, 1.963, 12.852], [0.545, 3.025, 21.779], [0.546, 10.026, 21.778], [6.909, 4.774, 22.063], [2.032, 3.022, 17.879], [1.658, 1.276, 22.066], [0.646, 8.449, 18.195], [4.522, 6.081, 16.66], [6.908, 8.275, 22.063], [8.396, 9.844, 19.439], [0.905, 0.795, 11.942], [7.276, 2.97, 17.838], [3.074, 10.026, 21.582], [4.322, 6.524, 23.166], [5.795, 6.524, 21.776], [3.074, 6.527, 21.582], [7.038, 6.474, 17.633], [8.04, 4.311, 13.784], [0.216, 8.275, 23.59], [9.398, 5.089, 19.075], [7.352, 1.26, 19.871], [0.607, 4.547, 18.194], [4.964, 10.077, 17.775], [7.073, 4.778, 19.999], [0.216, 1.274, 23.59], [4.571, 1.237, 19.657], [5.467, 4.773, 23.588], [4.238, 8.042, 19.272], [2.054, 1.286, 19.934], [1.291, 3.846, 11.421], [5.822, 8.784, 14.224], [0.375, 4.682, 13.558], [5.782, 8.174, 17.401], [-0.235, 10.314, 19.044], [7.762, -0.003, 17.616], [4.168, 1.935, 14.795], [3.847, 5.353, 14.945], [9.42, 7.96, 19.096], [0.403, 2.793, 14.311], [4.246, 4.886, 19.353], [-0.157, 1.37, 16.466], [5.902, 4.598, 17.338], [7.528, 5.983, 12.799], [-0.315, 2.689, 18.99], [1.894, 0.796, 14.532]]}, "run_times": ["melt and quench of 2 cells with the learned potential PET-MAD, 64 runs (160 atoms): 2,447 to 7,797 s each on 4 vCPUs (AMD EPYC, Intel Xeon).", "r²SCAN relaxation, 121 runs (160 atoms): 114 to 1,939 s each on 16 vCPUs (AMD EPYC, Intel Xeon).", "HSE06 single point, 3 runs (160 atoms): 553 to 1,151 s each on 16 vCPUs (AMD EPYC, Intel Xeon)."]}